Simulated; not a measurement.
{"formula": "Mg3HgSe4", "space_group": "Pmn2_1", "property": "point defect", "of": {"defect": "V on Mg's site", "site": ["Mg", "4b", 0.2496, 0.3337, 0.4996]}, "method": {"name": "HSE06 supercell at one k-point, with the atoms held where r²SCAN+rVV10 left them after a search in PBEsol, and corrected for its size", "program": "VASP 6.6.1, with our DFT code for the band gap and the permittivities, and pydefect 0.10.1 for the correction", "known_error": "Twelve levels of V to Ni in five semiconductors, none an oxide or halide, lay 0.2 eV too near the valence band on average and up to 0.75."}, "notes": ["Charges from +3 to −3 were calculated, in a supercell of 48 atoms whose images lie 10.1 Å apart. There, at one mean-value k-point, away from Γ, VASP relaxed 42 defect structures with PBEsol, and then, with r²SCAN+rVV10, the best at each charge that the defect held. A relaxation stops, often at its first step in the second functional, once it is predicted to gain under 4 meV more in the first or 8 meV in the second, and that gain is counted. One that runs out of steps may have up to 50 meV left. The size correction (after Kumagai and Oba) uses a static permittivity of 8.5 to 9.2 by axis. Of two sites it is on the one that is lowest at a charge of +3, by 0.04 eV in PBEsol. Its other charges were started only there, and on another site its levels may differ.", "Where V has a partly filled d or f shell, its levels are less sure, since its structures and spins come from semilocal functionals, and a hybrid too can misplace such a shell.", "Only the nearest neighbours are listed, so longer bonds may be left out.", "The remaining notes are on the crystal's structure and ground state.", "The gap in r²SCAN+rVV10 is typically 20 to 30% too narrow, by our tests."], "caution": "Some of these results are doubtful; see the notes after them.", "values": {"host_band_gap_eV": 2.57, "stable_charges": [1, 0], "transition_levels": [{"charges": "+1/0", "above_valence_band_eV": 1.67, "below_conduction_band_eV": 0.9}]}, "structure": {"cell": {"a": 8.466, "b": 7.33, "c": 6.896}, "sites": [["Mg", "2a", 0, 0.1674, 0], ["Mg", "4b", 0.2496, 0.3337, 0.4996], ["Hg", "2a", 0, 0.833, 0.5028], ["Se", "2a", 0, 0.1767, 0.372], ["Se", "2a", 0, 0.8342, 0.8905], ["Se", "4b", 0.2425, 0.3378, 0.8718]], "relaxed_in": "r²SCAN+rVV10", "starting_structure": "a calculated one from the Alexandria database"}, "ground_state": {"method": "r²SCAN+rVV10", "program": "our DFT code", "energy_above_hull_meV_per_atom": 30, "magnetic_order": "none"}, "notes_on_the_results": {"notes": ["VASP then ran HSE06 on five of the defect's structures and on the perfect cell, with the atoms held. Those are the states that were stable in r²SCAN or might become so, with any other spin that lay lowest in PBEsol but that neither of the two could hold, and the hybrid hasn't tested any other charge. The valence-band top is the perfect cell's highest level, moved by r²SCAN's step from its k-point to the true top, and the gap of 2.6 eV is HSE06's by our DFT code. These values leave out spin–orbit coupling, which narrows the ground state's gap by 0.10 eV.", "As the Fermi level rises through the gap, the defect's charge goes from +1 to 0. (+1/0) lies 1.67 eV above the valence-band top and 0.90 eV below the conduction-band bottom. No negative state was found to be stable in the gap (though the crossing (0/−2) lies only 0.20 eV inside the conduction band).", "Counting from the valence-band top, the study from r²SCAN+rVV10's energies, in the same gap, has (+2/+1) at 0.38 eV; (+1/0) at 1.85 eV.", "At a charge of +1, with two unpaired electrons and 92% of the atoms' spin on one V, it has 4 Se at 2.47 Å, where Mg had 4 Se at 2.56 Å. At a charge of 0, with three unpaired electrons and 95% of the atoms' spin on one V, it has 4 Se at 2.55 Å, where Mg had 4 Se at 2.56 Å.", "HSE06 often makes so wide a gap too narrow, by a few tenths of an eV or, in the widest, by over 2 eV, so levels may lie further from one edge or both than is given, and one just inside the true gap may be missed."]}, "run_times": {"this_property": ["Our DFT code, r²SCAN single point, 2 runs (16 atoms): 12 s (24 k-points) and 42 s (96 k-points) on 4 vCPUs (AMD EPYC).", "Our DFT code, r²SCAN single point with band energies (16 atoms, 24 k-points, bands at 54 k-points): 20 s on 16 vCPUs (AMD EPYC).", "Our DFT code, r²SCAN single point with band energies, 2 runs (16 atoms): 24 s (24 k-points, bands at 9 k-points) and 34 s (54 k-points, bands at 4 k-points) on 4 vCPUs (AMD EPYC).", "Our DFT code, HSE06 single point with band energies (16 atoms, 36 k-points, bands at 1 k-point): 3.1 min on 16 vCPUs (AMD EPYC).", "Our DFT code, r²SCAN DFPT Γ-point phonons, permittivity and Born charges with their ground state (16 atoms, 36 k-points, further k-points of its own for the field's response): 2.1 min on 16 vCPUs (AMD EPYC).", "pydefect, finite-size charge corrections, 48 runs: 2 to 4 s each on 4 vCPUs (AMD EPYC), summing to 2.0 min.", "Its runs, timed or not, include those on the perfect crystal, and the semilocal search for the defect's structures."]}}